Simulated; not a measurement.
{"formula": "Zn2TiWO6", "space_group": "R3", "property": "lattice thermal conductivity", "of": {"temperature_K": 300}, "method": {"name": "harmonic phonons by finite displacements in r²SCAN+U", "program": "Our DFT code for the forces and phonopy 4.13 for the interpolation, with our own scripts for the force constants and sums", "known_error": "In our tests of r²SCAN, 11 of 136 crystals with a measured structure had an imaginary mode, and in 7 crystals whose lowest mode was at 20i to 73i cm⁻¹, VASP's lay within 9 cm⁻¹ of it."}, "notes": ["Wavevectors q are in the reciprocal axes of the conventional cell.", "The values leave out spin–orbit coupling.", "The remaining notes are on the crystal's structure and ground state.", "The gap in r²SCAN+U may be too narrow, but a U on Mo or W can also open a gap in a crystal that is really a metal.", "The magnetic orders were compared without spin–orbit coupling, which is strong on W, and can change which is lowest.", "r²SCAN+U can choose the wrong magnetic order, or give one to a crystal that really has none."], "caution": "Some of these results are doubtful; see the notes after them.", "structure": {"cell": {"a": 5.163, "c": 13.886}, "sites": [["Zn", "3a", 0, 0, 0], ["Zn", "3a", 0, 0, 0.4885], ["Ti", "3a", 0, 0, 0.2184], ["W", "3a", 0, 0, 0.715], ["O", "9b", -0.0036, 0.6303, 0.9573], ["O", "9b", 0.0438, 0.3509, 0.793]], "relaxed_in": "r²SCAN+U (U = 1.4 eV on Ti and 3 eV on W)", "starting_structure": "a calculated one from the Alexandria database"}, "values": {"conductivity_W_per_m_K": null}, "ground_state": {"method": "r²SCAN+U", "program": "our DFT code", "energy_above_hull_meV_per_atom": 81, "magnetic_order": "antiferromagnetic"}, "notes_on_the_results": {"notes": ["No conductivity was calculated, since the Boltzmann equation needs every phonon to be real.", "There are imaginary modes at 2 of the 4 wavevectors that were calculated. The lowest calculated mode is 179i cm⁻¹ at q = (1/2, 0, 1/2). It has 71% of its kinetic energy on O and 26% on Ti. O moves furthest. So the crystal would distort at 0 K, unless zero-point motion prevents it. Heat can make such a structure stable, which harmonic phonons can't show.", "The remaining notes are on the crystal's structure and ground state.", "The lowest calculated mixture of competing phases rests on the fitted energy of W, with which that metal's compounds are usually off by 0.1 eV for each of its atoms, and seldom by over 0.3. Alloys and other metal-rich compounds of W are left out in r²SCAN+U, and one of them might lower the mixture."]}, "run_times": {"this_property": ["Our DFT code, r²SCAN+U single point, 93 runs (spin-polarised): from 19 s (20 atoms, 108 k-points) to 2.2 min (40 atoms, 54 k-points) on 16 vCPUs, summing to 98 min.", "Our DFT code, PBEsol+U single point, 4 runs (20 atoms, spin-polarised): from 11 s (32 k-points, light settings) to 27 s (49 k-points) on 4 vCPUs (Intel Xeon), summing to 76 s.", "Our DFT code, PBEsol+U single point (20 atoms, 196 k-points, spin-polarised): 17 s on 16 vCPUs (Intel Xeon).", "Our DFT code, PBEsol+U search for the lowest filling of the orbitals, 2 runs (20 atoms, 16 k-points, spin-polarised, light settings): 7 to 79 s each on 4 vCPUs (Intel Xeon).", "Our DFT code, PBEsol+U relaxation (20 atoms, 49 k-points, spin-polarised, 6 steps): 12 s on 16 vCPUs (Intel Xeon).", "Our DFT code, PBEsol+U single point with band energies, 2 runs (20 atoms, 196 k-points, spin-polarised): 30 s (bands at 14 k-points) and 39 s (bands at 48 k-points) on 16 vCPUs (Intel Xeon).", "Our DFT code, PBEsol+U DFPT permittivity and Born charges with their ground state (20 atoms, 81 k-points, 200-point k-mesh for the field's response in a reduced basis, spin-polarised): 4.5 min on 16 vCPUs (Intel Xeon).", "phonopy, phonon spectrum and thermal properties from given force constants (10 atoms): 5 s on 4 vCPUs (Intel Xeon).", "phonopy, phonon density of states from given force constants (10 atoms): 3 s on 4 vCPUs (Intel Xeon).", "Together these used 28 vCPU-hours."]}}